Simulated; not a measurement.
{"formula": "Y3RhCu2", "space_group": "P4/mmm", "property": "plasma frequency and Fermi velocity", "method": {"name": "r²SCAN", "program": "The DFT code and BoltzTraP2 26.3.1", "known_error": "In our tests on 28 metals, its plasma frequencies missed the measured ones by 13% in the median and were mostly too high, most of all in the magnets Fe and FeSn, at 1.7 and 2.6 times the measured."}, "notes": ["BoltzTraP2 interpolated the bands from 385 irreducible k-points. The sums over the Fermi surface are at 300 K, without spin–orbit coupling. The plasma frequency is Drude's, unscreened. All electrons are taken to have one mean free path λ, which isn't calculated. Correlations that make electrons heavier are left out."], "values": {"plasma_frequency_eV": 4.46, "rms_fermi_velocity_1e5_m_per_s": 4.83, "resistivity_times_mean_free_path_1e-16_ohm_m2": 13.3, "lowest_plasma_frequency_eV": 3.56, "highest_plasma_frequency_eV": 4.85, "resistivity_times_mean_free_path_along_best_axis_1e-16_ohm_m2": 11.4, "resistivity_times_mean_free_path_along_worst_axis_1e-16_ohm_m2": 19.9}, "structure": {"cell": {"a": 3.449, "c": 10.362}, "sites": [["Y", "1a", 0, 0, 0], ["Y", "2g", 0, 0, 0.3374], ["Rh", "1d", 0.5, 0.5, 0.5], ["Cu", "2h", 0.5, 0.5, 0.1694]], "relaxed_in": "r²SCAN", "starting_structure": "a calculated one from the Alexandria database"}, "ground_state": {"method": "r²SCAN", "program": "dft", "energy_above_hull_meV_per_atom": 37, "magnetic_order": "none"}, "notes_on_the_results": {"notes": ["The plasma frequency is 4.85 eV in the ab plane and 3.56 along c, with a root mean square of 4.46. On their own k-mesh, these sums have 0.67 states per eV and atom at the Fermi level.", "The resistivity times λ is 11.4 × 10⁻¹⁶ Ω m² in the ab plane and 19.9 along c, with a harmonic mean of 13.3."]}, "run_times": {"this_property": ["r²SCAN single point with band energies, 2 runs (6 atoms, 384 k-points): 10 s (bands at 72 k-points) and 11 s (bands at 168 k-points) on 4 vCPUs (AMD EPYC).", "r²SCAN single point with band energies, 3 runs (6 atoms, 384 k-points): from 5 s (bands at 320 k-points) to 9 s (bands at 385 k-points) on 16 vCPUs, summing to 22 s.", "BoltzTraP2, band interpolation and Boltzmann transport, 3 runs (6 atoms): from 5 s (5 bands, 72 irreducible k-points) to 7 s (6 bands, 385 irreducible k-points) on 4 vCPUs (Intel Xeon), summing to 19 s.", "Together these used 8.5 vCPU-minutes."]}}